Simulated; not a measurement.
{"formula": "LiPdPaTe3", "space_group": "P2_1/m", "property": "refractive index and optical absorption", "method": {"name": "r²SCAN+rVV10 by independent particles, moved to HSE06's gap, without excitons, local fields, phonons or spin–orbit coupling", "program": "dft", "known_error": "In our tests on 54 crystals with direct gaps over 1.2 eV, it missed the refractive index measured below the gap by 3% on average, while Abbe numbers were about a quarter too high, and absorption near the edge was often only half the measured."}, "notes": ["If p, d or f levels of Pa and Te form a band edge, spin–orbit coupling mixes them, which can brighten a weak or forbidden transition, though not one that parity forbids, and can shrink the spread between polarisations. r²SCAN+rVV10 misplaces the f levels of Pa, so the transitions from or to them are unreliable.", "The onsets share the error of HSE06's gap. In our three tests on gaps that end in an empty f level, HSE06 without spin–orbit coupling lay 0 to 1.1 eV above the measured optical gap.", "The remaining notes are on the crystal's structure and ground state.", "Few compounds of Pa have been made, so a missing competing phase is likelier than usual.", "Without spin–orbit coupling, a narrow gap in r²SCAN+rVV10 of a compound of Sb, Te, Hg or Tl can be too wide as well as too narrow."], "caution": "Some of these results are doubtful; see the notes after them.", "values": {"refractive_index_at_long_wavelengths": 3.93, "electronic_permittivity": 15.5, "refractive_index_at_589_nm": 3.88, "refractive_index_at_589_nm_by_polarisation": {"at 26° from a": 3.33, "at 18° from c": 3.99, "along b": 4.27}, "birefringence_at_long_wavelengths": 0.341, "birefringence_at_589_nm": 0.938, "abbe_number": null, "onset_of_direct_absorption_at_1_per_μm_eV": 0.95, "onset_above_band_gap_eV": 0.38, "onset_of_direct_absorption_at_10_per_μm_eV": 1.29, "direct_absorption_at_589_nm_per_μm": 42, "efficiency_of_an_ideal_solar_cell_0.5_μm_thick_by_direct_absorption_percent": 14.0}, "structure": {"cell": {"a": 7.918, "b": 4.059, "c": 9.684, "beta": 97.17}, "sites": [["Li", "2e", 0.1502, 0.25, 0.1633], ["Pd", "2e", 0.5714, 0.25, 0.5829], ["Pa", "2e", 0.6698, 0.25, 0.2831], ["Te", "2e", 0.1063, 0.25, 0.8493], ["Te", "2e", 0.2132, 0.25, 0.4781], ["Te", "2e", 0.5863, 0.25, 0.8595]], "relaxed_in": "r²SCAN+rVV10", "starting_structure": "a calculated one from the Alexandria database"}, "ground_state": {"method": "r²SCAN+rVV10", "program": "dft", "energy_above_hull_meV_per_atom": 6, "magnetic_order": "none"}, "notes_on_the_results": {"notes": ["Every transition is moved up by 0.47 eV, which makes the least direct gap 0.95 eV, as in HSE06. The band gap in HSE06 is 0.58 eV, and without phonons nothing is absorbed between the two.", "The transition across r²SCAN+rVV10's least direct gap, at Γ, is weak: its Kane energy 2|p|²/m is 0.53 eV, as a mean over polarisations. The first transition at that point whose mean Kane energy is 1 eV or more lies 0.83 eV higher.", "Some polarisation reaches 1 per μm at 0.95 eV, and at 1.19 eV all of them do, a spread of 0.25 eV. The first polarisation lies at 26° from a and the last at 16° from c, 87° apart.", "Up to 8 eV, the mean ε₂, smoothed by 0.1 eV, has peaks of 16 at 1.9 eV and 9.1 at 5.4 eV.", "Light of 589 nm lies above the direct gap, so the index there is the real part of a complex one, which we haven't tested and which can change fast with the wavelength. The mean index doesn't rise from 656 nm to 486, where it is 4.14 and 2.97, so it has no Abbe number.", "Sunlight (AM1.5G) offers 63.5 mA/cm² above the band gap of 0.58 eV, of which a film 500 nm thick on a mirror, with no reflection at its front, absorbs 50.1 by direct transitions. With only the radiative loss of a perfect absorber with that gap, a film's efficiency would be 14.0%.", "Spin–orbit coupling, which is left out, narrows the least direct gap by 0.06 eV, and may move the onsets by as much."]}, "run_times": {"this_property": ["HSE06 single point with band energies (12 atoms, 70 k-points, bands at 7 k-points): 7.8 min on 16 vCPUs (Intel Xeon).", "HSE06 single point (12 atoms, 70 k-points): 4.0 min on 16 vCPUs (Intel Xeon).", "r²SCAN+rVV10 single point with independent-particle optics (12 atoms, 108 k-points, 173 bands, k·p interpolation between the k-points): 50 s on 16 vCPUs (Intel Xeon).", "r²SCAN+rVV10 single point with independent-particle optics (12 atoms, 108 k-points, 1 k-point for the optics, 50 empty bands): 35 s on 16 vCPUs (Intel Xeon).", "Together these used 3.5 vCPU-hours."]}}